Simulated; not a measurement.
{"formula": "Sc2Ru3Sn", "space_group": "Cmmm", "property": "electric field gradients and quadrupole couplings", "method": {"name": "r²SCAN", "program": "dft", "known_error": "In our tests on 74 crystals, 83 quadrupole couplings of various elements lay typically 10% from the measured ones, and within 25% four times in five, though small ones can be far off."}, "notes": ["The gradients are for atoms at rest. Vzz is the tensor's principal value of largest size. A coupling is the size of eQVzz/h, for the isotope's tabulated quadrupole moment Q (Stone, IAEA, INDC(NDS)-0833, 2021). A site's number counts its element's sites in the structure's order.", "Spin–orbit coupling is left out, which can move the gradients at and beside Sn. In our tests it moved some heavy elements' by next to nothing, and Bi's in Bi₂Se₃ by over half."], "caution": "Some of these results are doubtful; see the notes after them.", "values": {"sites": {"Sc": {"Vzz_1e21_V_per_m2": -0.16, "asymmetry": 0.15, "Vzz_axis": "along b", "isotope": "45Sc", "quadrupole_coupling_size_MHz": 0.867, "highest_NQR_line_MHz": 0.185}, "Ru1": {"Vzz_1e21_V_per_m2": -4.23, "asymmetry": 0.33, "isotope": "101Ru", "quadrupole_coupling_size_MHz": 47.0, "highest_NQR_line_MHz": 13.8}, "Ru2": {"Vzz_1e21_V_per_m2": -2.26, "asymmetry": 0.89, "isotope": "101Ru", "quadrupole_coupling_size_MHz": 25.2, "highest_NQR_line_MHz": 6.78}, "Sn": {"Vzz_1e21_V_per_m2": 7.98, "asymmetry": 0.3}}}, "structure": {"cell": {"a": 4.457, "b": 13.52, "c": 3.238}, "sites": [["Sc", "4i", 0, 0.3346, 0], ["Ru", "2c", 0.5, 0, 0.5], ["Ru", "4j", 0, 0.1655, 0.5], ["Sn", "2a", 0, 0, 0]], "relaxed_in": "r²SCAN", "starting_structure": "a calculated one from the Alexandria database"}, "ground_state": {"method": "r²SCAN", "program": "dft", "energy_above_hull_meV_per_atom": 21, "magnetic_order": "none"}, "notes_on_the_results": {"notes": ["At Sc, a coarser mesh of k-points changes the gradient by 21%.", "At Ru1, Ru2 and Sn, a coarser mesh of k-points may change the gradient by up to a quarter, or by 0.04 × 10²¹ V/m² where it is small.", "Where the asymmetry is near 1, Vzz's sign and axis say little.", "The remaining notes are on the crystal's structure and ground state.", "The crystal lies 21 meV per atom above another structure of this formula, one built by analogy with a form of PaSc₂Ru₃, in space group P-3m1."]}, "run_times": {"this_property": ["r²SCAN single point with electric field gradients (6 atoms, 3,888 k-points): 15 s on 16 vCPUs (AMD EPYC).", "r²SCAN single point with electric field gradients (6 atoms, 1,920 k-points): 34 s on 4 vCPUs (Intel Xeon).", "Together these used 6.3 vCPU-minutes."]}}